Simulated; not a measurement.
{"material": "amorphous SiO₂/largely crystalline HfO₂ with an oxide layer of 50% La and 50% Pr", "family": "dipole layers between amorphous silica and largely crystalline hafnia", "design": {"dopant": "Pr", "codopant": "La", "share": 50}, "added_cations_1e14_per_cm2": {"La": 3.63, "Pr": 3.63}, "method": "Learned potentials made this structure. NEP89 quenched the two films, and PET-MAD relaxed them, and then, with every mass set to 25 u, melted the middle of the stack at 5000 K, held it at 3200 K for 4.5 ps, cooled it to 1400 K in 9 ps and then to 100 K, and relaxed it. r²SCAN in our DFT code at 500 eV (PAW, Γ point, dipole correction) then relaxed it for up to 12 steps, towards 0.12 eV/Å. Atoms tagged 0 stayed where the potentials put them, and those tagged 2 moved as one body. The undoped stacks' and crystalline oxides' values were calculated beforehand in our DFT code, with the same PAW files. A threshold shift is the vacuum step of a blank, which is the same stack with a layer of HfO₂, less this stack's. The learned potential is poor for open 4f shells, so it melted La in place of Pr, and only the DFT relaxation tells the two apart. There Pr is trivalent, with its 4f electrons held in the core, so their levels are left out of the gap.", "check_against_measurements": "This method missed its check: for six elements, differences between mean shifts were 0.32 V off, where 0.25 was allowed and predicting no change gives 0.44. That supports a large change's direction, and not its size. The other quantities are unchecked. No measured shift was compared for Pr.", "limits": "There is no silicon channel, gate metal or fixed charge, and the layer was put at the interface by hand. The potentials have no explicit long-range electrostatics. PET-MAD's energies favour large dipoles more than r²SCAN's do, so it probably exaggerates differences between layers. The slab's free faces can set its gap. The melt's height is fixed by an assumed volume for each oxide, which the added thickness mostly repeats.", "note": "This is one small glass. Its step scatters from glass to glass by 0.6 to 1.2 V, depending on the layer, so only the mean of many is a prediction. A state's shares are as our DFT code divides it among the atoms, and another division would give other shares.", "caution": "Some of these results are doubtful; see the notes after them.", "zero_of_the_shifts": "The blank only adds HfO₂ to HfO₂, which should shift nothing, yet its vacuum step lies 0.26 ± 0.05 V from that of the stack with no layer, for an unknown cause. So the zero of these shifts is unsure by about that much, and those from the blank were mostly more negative than the measured ones.", "threshold_shift_of_all_cells_V": {"mean": -0.665, "standard_error": 0.074, "cells": 126, "mean_from_the_stack_with_no_layer": -0.4}, "r2SCAN": {"vacuum_step_hafnia_less_silica_eV": -1.84, "slab_gap_eV": 4.098, "highest_filled_state_shares": {"O": 0.95, "Si": 0.03, "Hf": 0.0, "Pr": 0.01, "La": 0.01}, "lowest_empty_state_shares": {"O": 0.4, "Si": 0.0, "Hf": 0.6, "Pr": 0.0, "La": 0.0}, "threshold_shift_V": 0.18, "largest_force_left_eV_per_angstrom": 0.057, "dopants": {"La": {"effective_coordination_number": 5.31, "oxygen_bond_angstrom": 2.412, "share_of_its_oxygens_on_Si": 0.33, "share_of_its_oxygens_on_Hf": 0.57}, "Pr": {"effective_coordination_number": 5.26, "oxygen_bond_angstrom": 2.399, "share_of_its_oxygens_on_Si": 0.39, "share_of_its_oxygens_on_Hf": 0.5}}, "Si_O_Si_bridges": 44, "oxygens_on_one_Si": 8, "O_O_bonds": 0}, "structure_from_the_learned_potentials": {"cell_angstrom": [10.5, 10.5, 29.0], "elements": "O O O O O O Si O O O O Si O Si O O O O O O Si Si O O O Si O O Si Si O O Si O O O Si Si O O O Si O Si O Si O O O O O Si Si Si O O Si Si O Si O Si O Si O O O Si O O O Si O Hf Hf O O Hf O Hf Hf O O Hf O O Hf O O O O O Hf Hf Hf O O O O O O Hf O Hf O O O Hf O Hf O Hf Hf Hf O O Hf O O O O O O Hf O O O O O O O O Hf O O O Hf Hf O O Hf Hf O O Pr O O O Pr O O Pr O O O O O O La La La O Pr La", "tags": "01110010100100101010101110010100001011001011010001100111001001001101110112221122112222222111111122212222122211122111112121111222112112212122211111111111111111111111", "positions_angstrom": [[5.513, 0.102, 5.355], [9.769, 0.572, 9.674], [1.877, 8.622, 16.276], [6.138, 6.852, 10.16], [1.048, 9.253, 6.119], [4.401, 6.578, 8.243], [4.269, 3.803, 9.46], [0.268, 1.223, 5.314], [6.762, 1.967, 12.038], [9.171, 1.807, 7.3], [7.974, 6.078, 5.186], [5.746, 3.234, 11.888], [6.774, 4.021, 6.164], [9.333, 6.546, 7.928], [8.239, 10.479, 11.75], [2.059, 8.61, 8.432], [9.859, 8.655, 10.924], [5.366, 3.629, 8.246], [9.355, 6.545, 9.55], [2.837, 3.448, 8.806], [5.17, 7.658, 9.178], [8.251, 4.642, 5.964], [3.888, 5.132, 10.451], [7.976, 6.925, 11.846], [6.583, 4.638, 11.674], [6.03, 10.327, 8.369], [4.247, 4.987, 6.201], [6.374, 0.216, 9.908], [10.263, 1.562, 8.453], [2.571, 8.583, 9.944], [8.074, 7.434, 7.373], [4.642, 2.486, 5.947], [9.298, 1.867, 5.68], [9.106, 3.44, 5.242], [0.23, 0.253, 12.271], [2.879, 0.58, 5.854], [6.678, 0.379, 11.531], [2.454, 5.701, 11.02], [4.71, 0.629, 7.828], [7.489, 8.835, 5.259], [1.766, 8.818, 13.259], [4.408, 0.924, 6.238], [10.365, 6.342, 12.118], [1.789, 10.127, 12.308], [7.22, 0.104, 7.316], [0.661, 5.521, 13.258], [5.75, 8.758, 8.132], [9.016, 5.047, 7.354], [2.831, 7.26, 6.298], [1.928, 2.585, 11.184], [2.029, 9.865, 10.722], [1.318, 0.357, 6.234], [1.547, 7.996, 7.025], [1.552, 3.379, 9.863], [2.258, 5.477, 12.656], [1.279, 4.94, 10.23], [7.268, 7.373, 5.94], [4.265, 6.544, 6.621], [5.746, 10.008, 12.483], [5.257, 3.793, 6.633], [1.049, 0.831, 7.771], [6.492, 6.292, 11.656], [5.643, 7.14, 5.979], [7.098, 10.354, 5.704], [4.881, 2.823, 10.585], [4.182, 8.567, 10.084], [0.276, 7.023, 7.308], [9.671, 10.263, 11.074], [5.53, 6.725, 12.878], [0.208, 2.95, 9.092], [8.124, 0.929, 5.042], [9.392, 7.103, 11.078], [0.742, 2.544, 18.879], [0.424, 1.941, 23.527], [0.424, 7.196, 23.526], [5.676, 3.094, 23.949], [0.248, 10.334, 18.068], [5.871, 3.437, 18.159], [9.178, 8.346, 23.95], [9.175, 9.781, 22.422], [0.352, 0.846, 19.866], [8.514, 0.468, 15.088], [2.169, 8.343, 23.952], [7.424, 7.197, 23.53], [7.423, 0.692, 21.941], [3.923, 0.692, 21.939], [2.174, 4.53, 22.429], [5.674, 8.345, 23.958], [9.174, 5.903, 23.899], [4.199, 4.602, 18.096], [4.23, 9.376, 18.33], [2.148, 10.163, 20.255], [5.082, 7.699, 17.107], [2.165, 9.132, 18.096], [7.416, 0.744, 19.757], [5.728, 6.988, 19.128], [7.427, 3.418, 22.134], [3.924, 5.943, 21.944], [0.427, 5.934, 21.946], [9.909, 2.965, 16.676], [0.426, 3.409, 22.136], [3.923, 7.194, 23.53], [5.671, 0.654, 23.896], [2.173, 9.779, 22.42], [6.619, 6.595, 16.444], [0.424, 8.658, 22.127], [2.177, 5.901, 23.9], [5.676, 4.534, 22.424], [7.568, 9.928, 18.207], [4.075, 0.361, 19.655], [5.332, 9.189, 15.763], [5.674, 9.782, 22.426], [9.178, 4.532, 22.428], [7.301, 5.961, 19.829], [9.202, 9.975, 20.268], [9.212, 4.752, 20.298], [1.389, 2.079, 16.883], [5.781, 10.041, 20.377], [2.172, 3.091, 23.957], [5.762, 2.903, 16.3], [3.924, 3.417, 22.14], [0.025, 5.217, 18.023], [2.108, 5.206, 20.197], [3.999, 5.81, 19.65], [2.955, 0.507, 12.969], [9.173, 0.651, 23.894], [3.925, 8.665, 22.141], [0.423, 0.684, 21.942], [5.391, 1.824, 19.278], [2.352, 3.512, 15.969], [7.423, 5.944, 21.946], [7.618, 2.12, 18.176], [9.301, 8.859, 18.41], [9.174, 3.093, 23.954], [5.672, 5.903, 23.898], [0.506, 6.22, 14.718], [7.424, 1.948, 23.523], [0.295, 6.107, 19.783], [7.423, 8.665, 22.139], [2.173, 0.649, 23.892], [3.923, 1.944, 23.525], [9.303, 3.356, 18.601], [9.124, 1.955, 20.106], [3.199, 7.11, 18.258], [9.227, 2.533, 14.421], [7.581, 4.688, 18.248], [8.819, 7.18, 19.414], [2.169, 7.246, 10.735], [8.833, 5.914, 16.243], [0.726, 7.922, 19.016], [0.334, 3.943, 13.413], [4.323, 8.698, 13.684], [7.915, 4.469, 14.762], [9.345, 8.194, 16.554], [2.686, 0.846, 17.969], [5.699, 4.636, 20.289], [4.079, 6.692, 15.631], [0.912, 1.194, 15.156], [5.675, 4.965, 14.828], [2.488, 2.7, 13.387], [6.678, 0.561, 16.26], [4.817, 3.403, 13.2], [0.124, 9.439, 14.971], [2.136, 5.796, 16.506]]}, "structure_after_r2SCAN": {"cell_angstrom": [10.5, 10.5, 29.0], "elements": "O O O O O O Si O O O O Si O Si O O O O O O Si Si O O O Si O O Si Si O O Si O O O Si Si O O O Si O Si O Si O O O O O Si Si Si O O Si Si O Si O Si O Si O O O Si O O O Si O Hf Hf O O Hf O Hf Hf O O Hf O O Hf O O O O O Hf Hf Hf O O O O O O Hf O Hf O O O Hf O Hf O Hf Hf Hf O O Hf O O O O O O Hf O O O O O O O O Hf O O O Hf Hf O O Hf Hf O O Pr O O O Pr O O Pr O O O O O O La La La O Pr La", "tags": "01110010100100101010101110010100001011001011010001100111001001001101110112221122112222222111111122212222122211122111112121111222112112212122211111111111111111111111", "positions_angstrom": [[5.513, 0.102, 5.355], [9.733, 0.598, 9.652], [1.933, 8.9, 15.972], [6.223, 6.853, 10.059], [1.048, 9.253, 6.119], [4.401, 6.578, 8.243], [4.27, 3.799, 9.447], [0.268, 1.223, 5.314], [6.889, 2.061, 11.952], [9.171, 1.807, 7.3], [7.974, 6.078, 5.186], [5.819, 3.29, 11.832], [6.774, 4.021, 6.164], [9.333, 6.546, 7.928], [8.242, 10.454, 11.73], [2.059, 8.61, 8.432], [9.879, 8.687, 10.812], [5.366, 3.629, 8.246], [9.346, 6.52, 9.534], [2.837, 3.448, 8.806], [5.187, 7.653, 9.158], [8.251, 4.642, 5.964], [3.918, 5.15, 10.415], [8.002, 7.01, 11.811], [6.626, 4.704, 11.605], [6.03, 10.327, 8.369], [4.247, 4.987, 6.201], [6.394, 0.246, 9.89], [10.263, 1.562, 8.453], [2.607, 8.598, 9.919], [8.074, 7.434, 7.373], [4.642, 2.486, 5.947], [9.298, 1.867, 5.68], [9.106, 3.44, 5.242], [0.239, 0.271, 12.192], [2.879, 0.58, 5.854], [6.714, 0.454, 11.499], [2.487, 5.728, 10.964], [4.71, 0.629, 7.828], [7.489, 8.835, 5.259], [1.759, 8.851, 13.093], [4.408, 0.924, 6.238], [10.408, 6.404, 12.016], [1.812, 10.183, 12.185], [7.22, 0.104, 7.316], [0.703, 5.576, 13.132], [5.75, 8.758, 8.132], [9.016, 5.047, 7.354], [2.831, 7.26, 6.298], [1.9, 2.526, 11.118], [2.082, 9.931, 10.615], [1.318, 0.357, 6.234], [1.547, 7.996, 7.025], [1.543, 3.376, 9.834], [2.32, 5.546, 12.611], [1.305, 4.936, 10.224], [7.268, 7.373, 5.94], [4.265, 6.544, 6.621], [5.743, 10.19, 12.483], [5.257, 3.793, 6.633], [1.049, 0.831, 7.771], [6.535, 6.353, 11.572], [5.643, 7.14, 5.979], [7.098, 10.354, 5.704], [4.896, 2.839, 10.582], [4.216, 8.544, 10.104], [0.276, 7.023, 7.308], [9.658, 10.273, 11.026], [5.52, 6.834, 12.724], [0.199, 2.97, 9.057], [8.124, 0.929, 5.042], [9.406, 7.15, 11.018], [0.767, 2.823, 18.597], [0.45, 2.245, 23.177], [0.451, 7.5, 23.175], [5.703, 3.398, 23.599], [0.278, 10.62, 17.709], [5.902, 3.688, 17.868], [9.204, 8.649, 23.6], [9.201, 10.085, 22.072], [0.369, 1.107, 19.529], [8.576, 0.678, 14.822], [2.195, 8.647, 23.602], [7.45, 7.501, 23.18], [7.45, 0.996, 21.591], [3.95, 0.995, 21.589], [2.201, 4.834, 22.079], [5.701, 8.649, 23.608], [9.201, 6.207, 23.549], [4.27, 4.936, 17.74], [4.26, 9.66, 18.019], [2.162, 10.442, 19.924], [5.114, 7.968, 16.841], [2.2, 9.399, 17.781], [7.427, 1.006, 19.405], [5.746, 7.291, 18.863], [7.454, 3.722, 21.784], [3.95, 6.247, 21.594], [0.454, 6.238, 21.596], [9.941, 3.233, 16.389], [0.452, 3.712, 21.786], [3.95, 7.498, 23.18], [5.698, 0.958, 23.546], [2.199, 10.083, 22.07], [6.651, 6.88, 16.203], [0.45, 8.962, 21.777], [2.203, 6.205, 23.55], [5.702, 4.838, 22.074], [7.588, 10.193, 17.857], [4.09, 0.652, 19.318], [5.338, 9.436, 15.508], [5.7, 10.086, 22.076], [9.204, 4.836, 22.078], [7.325, 6.247, 19.481], [9.231, 10.246, 19.92], [9.236, 5.043, 19.964], [1.406, 2.349, 16.614], [5.807, 10.324, 20.036], [2.198, 3.394, 23.607], [5.74, 3.102, 16.043], [3.951, 3.721, 21.789], [0.057, 5.494, 17.704], [2.132, 5.48, 19.855], [4.031, 6.093, 19.327], [2.972, 0.527, 12.895], [9.199, 0.955, 23.544], [3.951, 8.969, 21.791], [0.45, 0.988, 21.592], [5.418, 2.111, 18.998], [2.405, 3.753, 15.708], [7.449, 6.248, 21.596], [7.636, 2.397, 17.865], [9.322, 9.142, 18.049], [9.201, 3.397, 23.604], [5.699, 6.207, 23.548], [0.482, 6.255, 14.585], [7.451, 2.252, 23.173], [0.317, 6.399, 19.447], [7.45, 8.969, 21.789], [2.199, 0.953, 23.542], [3.95, 2.248, 23.175], [9.321, 3.617, 18.3], [9.144, 2.219, 19.784], [3.219, 7.412, 17.997], [9.214, 2.8, 14.193], [7.616, 4.957, 17.913], [8.837, 7.451, 19.027], [2.176, 7.265, 10.686], [8.862, 6.163, 16.003], [0.743, 8.203, 18.684], [0.387, 4.0, 13.187], [4.265, 8.794, 13.538], [7.908, 4.684, 14.541], [9.388, 8.442, 16.218], [2.727, 1.14, 17.675], [5.735, 4.914, 19.947], [4.106, 6.963, 15.37], [0.967, 1.456, 14.898], [5.667, 5.174, 14.651], [2.547, 2.755, 13.279], [6.668, 0.792, 15.872], [4.902, 3.443, 13.147], [0.122, 9.751, 14.719], [2.173, 6.034, 16.268]]}, "notes_on_the_results": {"known_limit": "Where our DFT code holds a lanthanide's 4f shell in the core, it uses pslibrary's PAW files with an added f projector. That projector was set by agreement with VASP, so a repeat in VASP isn't wholly independent. "}, "run_times": ["melt and quench of 2 cells with the learned potential PET-MAD, 64 runs (164 atoms): 2,612 to 6,873 s each on 4 vCPUs (AMD EPYC, Intel Xeon).", "r²SCAN relaxation in our DFT code, 126 runs (164 atoms): 172 to 1,145 s each on 16 vCPUs (AMD EPYC, Intel Xeon).", "HSE06 single point in our DFT code, 4 runs (164 atoms): 485 to 807 s each on 16 vCPUs (AMD EPYC, Intel Xeon)."]}